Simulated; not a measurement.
{"conductor": "Cu (fcc)", "grain_boundary": "asymmetric 33.6° boundary (-2 -13 5)/(-3 -3 2) (Σ33)", "series": ["Asymmetric high-angle grain boundaries in Cu (fcc)", "The asymmetric 33.6° boundary (-2 -13 5)/(-3 -3 2) (Σ33) in cubic conductors"], "method_of_the_energies": "Plane-wave PAW DFT in our DFT code, at 0 K, without vibrations or spin–orbit coupling. The periodic cell has 258 atoms, and two boundaries about 17 Å apart, which an inversion makes alike. r²SCAN relaxed its atoms (to 0.015 eV/Å, on a coarser mesh, and without the program's test for saddles) and its third vector. The energies are single points on a mesh of 96 k-points in the whole zone, in 2 layers along the normal, with a Gaussian smearing of 0.15 eV extrapolated to none, and with the search for lower electronic states on. Those in PBEsol and RPBE are on r²SCAN's structures, scaled evenly to each method's own bulk volume. The plane waves fade out smoothly around 450 eV in r²SCAN, 450 eV in PBEsol and 450 eV in RPBE. The boundary's energy is the excess over the perfect crystal, on the same k-points in the plane, so that much of their error cancels.", "method_of_the_resistance": "Landauer transmission at zero bias between two semi-infinite perfect crystals, from plane-wave PAW DFT in our DFT code, in r²SCAN, PBEsol and LAK (the meta-GGA of Lebeda, Aschebrock and Kümmel), all on one structure. The junction's potential comes from a slab of 366 atoms, with about 15 Å or more of each crystal, k-points that span 38 Å or more, a Gaussian smearing of 0.1 eV and no search for lower electronic states. Each crystal's potential comes from a bulk run of its own. The plane waves fade out smoothly around 450 eV in r²SCAN, 360 eV in PBEsol and 570 eV in LAK. The conductance per area, G, is averaged over the electrons' energies at 300 K, with the atoms at rest, and is summed over 50 inequivalent k-points in r²SCAN, on a fixed mesh of 12×8. With G₁ and G₂ the perfect crystals' ballistic conductances, the specific resistance is 1/G − (1/G₁ + 1/G₂)/2, a formula that takes the arriving electrons' directions to be randomised. 1 fΩ m² is 10⁻¹⁵ Ω m². The junction is one boundary of the periodic cell, cut midway to the next on each side, and not relaxed again. The program's second, refined self-consistent run was left out.", "structure_found_by": "Learned potentials only proposed the structures. 2 independent searches, and one more from their best, made 2,101 trials on the learned NEP89 and PET-MAD-XS, many with annealing, that varied the grains' slide and the boundary's number of atoms. The learned PET-MAD ranked the best. r²SCAN relaxed 5 candidates, and this is the lowest that ended soundly, as the relaxation's mesh ranked them. No larger repeat was tried, and the search kept the boundary to a layer about 10 Å thick.", "tests": "These tests began from our usual meshes, which have a single layer of k-points along the normal. We tested one randomly drawn high-angle boundary in each of nine conductors, in r²SCAN. Grains about 1.7 times as thick changed the energy by at most 3%. Outside MoSi2, they changed the resistance by 4% in Cu and by under 2% in the rest. In six, 18 Å of each crystal in place of 11, and a finer sum over k-points, each changed the resistance by under 1%. MoSi2's changed by 7% with a longer slab and by 2% with a finer sum. Searches twice as long, from other seeds, changed the energy by at most 1.9% for eight boundaries in elemental metals and eight in compounds, but two of their resistances by 5 and 9%. For one boundary each in CoAl, RhAl, IrAl, NiSi and NiSi2, 22 Å of each crystal in place of 15 changed the resistance by at most 0.4%, though a crystal's potential had strayed by up to 0.5 eV. On 15 ordered grain boundaries in 11 conductors, 25 Å of each crystal in the slab changed the resistance by at most 0.5%. As a second code, SIESTA with TBtrans repeated 21 of our smaller general boundaries and faults in PBEsol, on the same structures and by the same formula. Of those, 9 had guests, and all were drawn at random. Our DFT code's whole resistance differed from SIESTA's by a median 0.9%, and by at most 19%.", "lab_check": "This method missed its lab check. As a share of what measured polycrystals show for each boundary crossed, which is itself uncertain by up to twofold, the median resistance of three to five clean general boundaries was about 110% in Al, 30% in Cu and 30% in Ni. Against less certain measurements it was about 110% in Ag, 50% in Au and 90% in Mo. In Zn the search gave too few boundaries to compare. Earlier studies by this method missed too, as real boundaries in bulk metals resisted more than the calculated ones. These energies haven't been compared with measurements.", "geometry": {"chosen": "At random, from the boundaries with unlike planes on the two sides that fit a small periodic cell, are turned by over 15° and lie over 10° from a symmetric one, leaving out those near Σ3 to Σ11. It stands for a general boundary, but isn't a draw from a real film's.", "lower grain": {"plane": "(-2 -13 5)", "along_x": "[4 -1 -1]"}, "upper grain": {"plane": "(-3 -3 2)", "along_x": "[1 -1 0]"}, "disorientation_deg": 33.6, "that_smallest_equivalent_rotation's_axis_from_the_boundary's_normal_deg": 90, "sigma": 33, "largest_strain_of_either_grain_in_the_plane_percent": 0.0, "r²SCAN_lattice_constants_A": [3.576, 3.576, 3.576]}, "energy_J_m2": {"r²SCAN": 1.07, "PBEsol": 1.12, "RPBE": 0.87}, "resistance": {"r²SCAN": {"specific_resistance_fOhm_m2": 0.208, "conductance_per_fOhm_m2": 0.9151, "perfect_crystal's_ballistic_conductance_per_fOhm_m2": {"lower grain": 1.15, "upper grain": 1.12}, "percent_of_channels_reflected": {"lower grain": 20.1, "upper grain": 18.0}, "percent_that_must_reflect_for_want_of_a_channel_at_the_same_wavevector_of_this_cell": {"lower grain": 5.0, "upper grain": 2.0}, "change_in_the_resistance_on_every_other_k_point_percent": -0.7}, "PBEsol": {"specific_resistance_fOhm_m2": 0.207, "conductance_per_fOhm_m2": 0.9163, "perfect_crystal's_ballistic_conductance_per_fOhm_m2": {"lower grain": 1.15, "upper grain": 1.12}, "percent_of_channels_reflected": {"lower grain": 20.1, "upper grain": 17.9}, "percent_that_must_reflect_for_want_of_a_channel_at_the_same_wavevector_of_this_cell": {"lower grain": 5.0, "upper grain": 2.0}, "change_in_the_resistance_on_every_other_k_point_percent": -0.8}, "LAK": {"specific_resistance_fOhm_m2": 0.214, "conductance_per_fOhm_m2": 0.9088, "perfect_crystal's_ballistic_conductance_per_fOhm_m2": {"lower grain": 1.14, "upper grain": 1.11}, "percent_of_channels_reflected": {"lower grain": 20.4, "upper grain": 18.4}, "percent_that_must_reflect_for_want_of_a_channel_at_the_same_wavevector_of_this_cell": {"lower grain": 5.0, "upper grain": 2.0}, "change_in_the_resistance_on_every_other_k_point_percent": 0.2}}, "its_range_across_methods_as_percent_of_their_mean": 3.0, "resistivity_that_one_such_boundary_across_a_line_every_10_nm_would_add_uOhm_cm": {"r²SCAN": 2.08, "PBEsol": 2.07, "LAK": 2.14}, "resistance_over_that_of_a_wall_that_scatters_every_electron_at_random": {"r²SCAN": 0.24, "PBEsol": 0.23, "LAK": 0.24}, "another_form_of_this_boundary": {"about": "In r²SCAN, the next form, as the relaxation's mesh ranked them.", "energy_J_m2": 1.08, "specific_resistance_fOhm_m2": 0.206}, "the_boundary": {"about": "In r²SCAN, against the perfect crystal with as many atoms. An atom is disturbed if its dozen or so nearest neighbours lie, as a root mean square, over 0.25 Å from their places on either side.", "repeat's_area_A2": 90.0, "excess_volume_A3_per_A2": 0.3, "disturbed_atoms_per_nm2": 44.5, "thickness_of_their_layer_A": 6.3, "change_in_pairs_within_3.05_A_per_nm2": {"Cu–Cu": -20.0}, "shortest_distances_A": {"Cu–Cu": {"here": 2.26, "in_the_bulk": 2.53}}, "roomiest_hole's_distance_to_its_atoms_A": {"here": 1.97, "in_the_bulk": 1.79}}, "structure": {"repeat_in_the_plane_A": [[7.5851, 0.0, 0.0], [0.0, 11.8591, 0.0]], "lower_crystal": {"fills_the_heights_below_A": -0.064, "vectors_A": [[-7.5851, 0.0, 0.0], [0.0, -11.8591, 0.0], [2.9498, -3.2343, 0.1271]], "atoms_A": [["Cu", 0.0, 0.0, 0.0]]}, "atoms_between_A": [["Cu", 0.0, 0.0, 0.0], ["Cu", 2.955, 8.636, 0.158], ["Cu", 5.896, 5.386, 0.244], ["Cu", 1.266, 2.153, 0.361], ["Cu", 4.217, 10.78, 0.517], ["Cu", 7.168, 7.56, 0.657], ["Cu", 2.528, 4.311, 0.739], ["Cu", 5.472, 1.078, 0.884], ["Cu", 0.843, 9.709, 1.034], ["Cu", 3.792, 6.47, 1.157], ["Cu", 6.741, 3.235, 1.252], ["Cu", 2.107, -0.005, 1.39], ["Cu", 5.063, 8.635, 1.561], ["Cu", 0.424, 5.392, 1.624], ["Cu", 3.366, 2.155, 1.773], ["Cu", 6.321, 10.788, 1.936], ["Cu", 1.694, 7.55, 2.046], ["Cu", 4.628, 4.298, 2.117], ["Cu", 7.573, 1.081, 2.264], ["Cu", 2.957, 9.708, 2.451], ["Cu", 5.915, 6.47, 2.521], ["Cu", 1.266, 3.258, 2.644], ["Cu", 4.21, 11.842, 2.794], ["Cu", 7.188, 8.641, 2.968], ["Cu", 2.513, 5.385, 3.061], ["Cu", 5.467, 2.17, 3.156], ["Cu", 0.846, 10.791, 3.318], ["Cu", 3.801, 7.529, 3.466], ["Cu", 6.77, 4.317, 3.549], ["Cu", 2.077, 1.097, 3.638], ["Cu", 5.068, 9.715, 3.86], ["Cu", 0.442, 6.424, 3.918], ["Cu", 3.319, 3.252, 4.08], ["Cu", 6.332, 0.071, 4.244], ["Cu", 1.724, 8.636, 4.332], ["Cu", 4.652, 5.331, 4.338], ["Cu", 0.023, 2.18, 4.504], ["Cu", 2.912, 10.734, 4.795], ["Cu", 5.955, 7.547, 4.802], ["Cu", 4.084, 1.113, 4.958], ["Cu", 1.259, 4.272, 5.083], ["Cu", 7.176, 9.805, 5.288], ["Cu", 5.476, 3.241, 5.414], ["Cu", 2.512, 6.4, 5.419], ["Cu", 0.934, 0.087, 5.536], ["Cu", 3.857, 8.55, 5.742], ["Cu", 6.821, 5.301, 5.924], ["Cu", 4.976, 10.976, 6.036], ["Cu", 0.465, 7.581, 6.043], ["Cu", 2.099, 2.215, 6.172], ["Cu", 3.432, 4.221, 6.419], ["Cu", 4.705, 6.308, 6.448], ["Cu", 7.308, 2.483, 6.836], ["Cu", 4.925, 1.554, 7.078], ["Cu", 2.848, 0.136, 7.084], ["Cu", 6.904, 0.079, 7.201], ["Cu", 1.152, 9.979, 7.305], ["Cu", 1.169, 5.494, 7.527], ["Cu", 6.251, 9.67, 7.583], ["Cu", 3.633, 9.855, 7.701], ["Cu", 2.37, 7.738, 7.736], ["Cu", 4.881, 7.822, 8.157], ["Cu", 7.478, 7.697, 8.224], ["Cu", 6.186, 5.673, 8.338], ["Cu", 3.562, 5.656, 8.423], ["Cu", 4.935, 3.552, 8.532], ["Cu", 2.367, 3.486, 8.54], ["Cu", 1.128, 1.334, 8.699], ["Cu", 7.498, 3.672, 8.801], ["Cu", 3.637, 1.409, 9.087], ["Cu", 6.251, 1.478, 9.101], ["Cu", 4.975, 11.145, 9.307], ["Cu", 2.392, 11.111, 9.402], ["Cu", 7.472, 11.059, 9.404], ["Cu", 1.17, 8.967, 9.801], ["Cu", 3.646, 8.946, 9.925], ["Cu", 6.189, 8.933, 9.944], ["Cu", 2.35, 6.806, 10.183], ["Cu", 4.903, 6.738, 10.309], ["Cu", 7.436, 6.716, 10.34], ["Cu", 1.179, 4.648, 10.574], ["Cu", 3.654, 4.572, 10.583], ["Cu", 6.167, 4.596, 10.627], ["Cu", 2.366, 2.452, 10.898], ["Cu", 4.923, 2.458, 10.957], ["Cu", 7.484, 2.468, 10.971], ["Cu", 1.129, 0.32, 11.272], ["Cu", 6.197, 0.298, 11.315], ["Cu", 3.669, 0.296, 11.317], ["Cu", 2.388, 10.039, 11.743], ["Cu", 7.469, 10.028, 11.744], ["Cu", 4.924, 10.038, 11.752], ["Cu", 1.133, 7.874, 12.124], ["Cu", 3.652, 7.863, 12.155], ["Cu", 6.183, 7.858, 12.181], ["Cu", 2.405, 5.708, 12.483], ["Cu", 4.923, 5.68, 12.537], ["Cu", 7.459, 5.677, 12.543], ["Cu", 1.146, 3.539, 12.861], ["Cu", 3.656, 3.525, 12.861], ["Cu", 6.191, 3.52, 12.883], ["Cu", 2.397, 1.378, 13.212], ["Cu", 7.459, 1.375, 13.234], ["Cu", 4.93, 1.37, 13.235], ["Cu", 1.137, 11.103, 13.632], ["Cu", 6.194, 11.092, 13.64], ["Cu", 3.66, 11.097, 13.644], ["Cu", 2.396, 8.947, 14.038], ["Cu", 7.459, 8.947, 14.04], ["Cu", 4.925, 8.944, 14.044], ["Cu", 1.141, 6.785, 14.408], ["Cu", 3.661, 6.78, 14.423], ["Cu", 6.193, 6.777, 14.432], ["Cu", 2.401, 4.622, 14.774], ["Cu", 4.928, 4.608, 14.789], ["Cu", 7.46, 4.609, 14.791], ["Cu", 1.14, 2.456, 15.141], ["Cu", 3.664, 2.452, 15.143], ["Cu", 6.193, 2.451, 15.155], ["Cu", 7.459, 0.306, 15.538], ["Cu", 2.4, 0.31, 15.539], ["Cu", 4.93, 0.306, 15.542], ["Cu", 1.138, 10.02, 15.938], ["Cu", 6.193, 10.019, 15.941], ["Cu", 3.666, 10.017, 15.941], ["Cu", 7.462, 7.865, 16.32], ["Cu", 4.928, 7.865, 16.325], ["Cu", 2.401, 7.863, 16.329], ["Cu", 1.139, 5.702, 16.687], ["Cu", 6.195, 5.699, 16.691], ["Cu", 3.666, 5.697, 16.695]], "upper_crystal": {"fills_the_heights_above_A": 16.882, "vectors_A": [[-2.5284, 0.0, 0.0], [0.0, -11.8591, 0.0], [1.2642, -2.1562, 0.3812]], "atoms_A": [["Cu", -1.39, 5.699, 16.691]]}}, "run_times": ["r²SCAN relaxation of the bulk, in our DFT code (1 atoms): 6 s on 16 vCPUs (AMD EPYC).", "search for the boundary's low forms, on the learned potentials NEP89, PET-MAD-XS and PET-MAD, 3 runs: 1,922 to 2,062 s each on 32 vCPUs (AMD EPYC, Intel Xeon).", "r²SCAN relaxation of a form of the boundary, in our DFT code, 5 runs (244 to 258 atoms): 43 to 115 s each on one H100.", "r²SCAN single points of the grains' perfect crystals, in our DFT code, 2 runs (1 atoms): 20 to 32 s each on one H100.", "r²SCAN single point of the bicrystal, in our DFT code, 2 runs (244 to 258 atoms): 223 to 420 s each on one H100.", "PBEsol relaxation of the bulk, in our DFT code (1 atoms): 6 s on 16 vCPUs (AMD EPYC).", "PBEsol single point of the bicrystal, in our DFT code (258 atoms): 140 s on one H100.", "PBEsol single points of the grains' perfect crystals, in our DFT code (1 atoms): 14 s on one H100.", "RPBE relaxation of the bulk, in our DFT code (1 atoms): 6 s on 16 vCPUs (AMD EPYC).", "RPBE single point of the bicrystal, in our DFT code (258 atoms): 135 s on one H100.", "RPBE single points of the grains' perfect crystals, in our DFT code (1 atoms): 15 s on one H100.", "r²SCAN transmission in our DFT code, 2 runs (357 to 366 atoms): 169 to 179 s each on one H100.", "PBEsol transmission in our DFT code (366 atoms): 150 s on one H100.", "LAK transmission in our DFT code (366 atoms): 220 s on one H100."]}